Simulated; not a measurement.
{"title": "Sb in place of N, by its depth in H-covered GaN(0001)-2×2 with N adatoms", "sort": "surface segregation", "process": "epitaxy on GaN from the vapour, or its doping, pretreatment or contamination", "equation": "Sb (deep) + N (shallow) → Sb (shallow) + N (deep)", "surface": "H-covered GaN(0001)-2×2 with N adatoms: the face that ends in Ga, with one adatom over a hollow and one rest atom in each 2×2 unit. Each dangling bond bears H.", "series": [{"series": "surface segregation, as the dopant changes (its sublattice: anion sites; crystal: GaN; face: (0001)-2×2 with N adatoms; cover: H)", "what_changes": "the dopant", "here": "Sb"}, {"series": "surface segregation, as the face changes (dopant: Sb; its sublattice: anion sites; crystal: GaN; cover: H)", "what_changes": "the face", "here": "(0001)-2×2 with N adatoms"}, {"series": "surface segregation, as the crystal changes (dopant: Sb; its sublattice: anion sites; face: (0001)-2×2 with N adatoms; cover: H)", "what_changes": "the crystal", "here": "GaN"}], "method": {"slab": "The slab has 10 atomic layers, and was built at the bulk's r²SCAN+rVV10 lattice constants. Its lowest two layers are held, as is the underside's ending of H on three dangling bonds in four and BF₃ on the fourth. The top's reconstruction and cover were chosen, and weren't tested against others. The dopant was relaxed from the lattice's sites. No other form, such as an interstitial, was searched for. For this record DFT relaxed all but the 45 held atoms of the slab's 150 (Ga₆₀B₃SbN₆₂H₁₅F₉), in a periodic cell of 11.01 by 11.01 Å at 120° (1.05 nm²) that is 27.5 Å high.", "dft": "Plane-wave PAW DFT in our DFT code, with a cutoff of 570 eV (around which the plane waves fade out), a 2×2 mesh of k-points shifted from Γ by 0.5 and 0.5 of a step, Gaussian smearing of 0.02 eV and a dipole correction. Structures were converged on r²SCAN+rVV10's own forces, to 0.03 eV/Å unless a doubt says otherwise, by our optimiser, in which a learned potential only chooses the next point. Each energy is then a single point with a search for lower electronic states, magnetic ones included. The values in HSE06-D3(BJ), rev-vdW-DF2, RPBE and ωB97M-V are such single points on r²SCAN+rVV10's structures, and not those methods' own minima or saddles. RPBE has no dispersion term, so can put a state that dispersion binds, as it does a large adsorbed molecule, far too high.", "search": "Each slab was relaxed by DFT from the built lattice, with no search for rebuilt forms, so a lower form may exist."}, "known_errors": ["This sort of step missed our check against measurements. Against 6 measured segregation enthalpies on Si(001) and Ge(001), r²SCAN+rVV10 was off by 0.29 eV on average (53% of their mean size), and too low in 4. On the same structures the error was 0.30 eV (53%) in HSE06-D3(BJ), 0.26 eV (47%) in rev-vdW-DF2, 0.28 eV (51%) in RPBE. Of 9 differences over 0.3 eV between those cases, r²SCAN+rVV10 had the right sign in 8, and was off by 0.39 eV (72%) on average. The references are all one laboratory's, from growth that may not have reached equilibrium, and no compound was checked.", "On our structures, mostly of non-metals, VASP's single points repeated 133 of r²SCAN+rVV10's barriers to 0.008 eV on average (1% of their mean size), and 159 reaction energies to 0.012 eV (1%). A finer k-mesh moved such values by under 0.01 eV on average (under 1%), and by 0.17 eV at most.", "Segregation energies can depend more on the k-mesh than that average, where the dopant gives a carrier. A dopant can also give its carrier to the surface's own states, and its energy then needn't have levelled off by the deep reference's layer.", "Energies are electronic ones, extrapolated to no smearing, with no zero-point, thermal or entropy terms and no spin–orbit coupling. They hold for this slab and coverage, and the slab's size wasn't varied for this case."], "doubts": ["Some of these results are doubtful; see the notes after them."], "values": [{"quantity": "segregation energy to an adatom's place", "definition": "The neutral slab's energy with the Sb atom there, less that with it in the sixth atomic layer, so it's negative where the shallower site is favoured. There is one Sb atom to 105 Å² of the face, so neither state is the dilute bulk's. Where a layer has several such sites, the lowest counts. In a covered site the Sb atom starts bonded to that site's H.", "eV": {"r²SCAN+rVV10": -5.81, "HSE06-D3(BJ)": -5.5, "rev-vdW-DF2": -5.56, "RPBE": -5.72, "ωB97M-V": -5.81}, "agreement": "The slab's 4 methods with dispersion agree on the sign, and span 0.31 eV, or 5% of r²SCAN+rVV10's value. RPBE, without dispersion, has the same sign as r²SCAN+rVV10."}, {"quantity": "segregation energy to the second atomic layer", "definition": "As for the value before, at this site.", "eV": {"r²SCAN+rVV10": -6.52, "HSE06-D3(BJ)": -6.28, "rev-vdW-DF2": -6.17, "RPBE": -6.53, "ωB97M-V": -6.59}, "agreement": "The slab's 4 methods with dispersion agree on the sign, and span 0.42 eV, or 6% of r²SCAN+rVV10's value. RPBE, without dispersion, has the same sign as r²SCAN+rVV10."}, {"quantity": "segregation energy to the fourth atomic layer", "definition": "As for the value before, at this site.", "eV": {"r²SCAN+rVV10": -0.56, "HSE06-D3(BJ)": -0.55, "rev-vdW-DF2": -0.51, "RPBE": -0.5, "ωB97M-V": -0.56}, "agreement": "The slab's 4 methods with dispersion agree on the sign, and span 0.05 eV, or 9% of r²SCAN+rVV10's value. RPBE, without dispersion, has the same sign as r²SCAN+rVV10."}], "states": {"about": "All of these are r²SCAN+rVV10's, unless a key names another method. An atom's number is its place in the cell, and a bonded neighbour is any atom within about 1.3 times the sum of the covalent radii, which at a saddle can be a mere contact. A slab's gap and edges are those of the whole thin slab at its k-points, surface states and underside included, so they aren't the material's own. Those points omit Γ, so they can overstate even the slab's gap, and serve only to compare states. The dipole is the whole cell's, and is positive where its positive end is on top.", "each": [{"state": "Sb in an adatom's place", "formula": "Ga₆₀B₃SbN₆₂H₁₅F₉", "forms_relaxed_by_dft": 1, "bonded_neighbours_Å": {"Sb143": "H149 1.69, Ga10 2.70, Ga7 2.70, Ga6 2.70"}, "bader_charges_e": {"Sb143": -0.13}, "gap_eV": {"r²SCAN+rVV10": 2.57, "HSE06-D3(BJ)": 3.18}, "band_edges_from_the_vacuum_eV": {"r²SCAN+rVV10": {"highest_filled": -5.57, "lowest_empty": -3.0}, "HSE06-D3(BJ)": {"highest_filled": -5.81, "lowest_empty": -2.64}}, "dipole_e_Å": 1.38, "positions_Å": "Ga6 3.66 3.19 19.06; Ga7 0.94 4.77 19.06; Ga10 3.66 6.34 19.06; Sb143 2.75 4.77 21.06; H149 2.75 4.77 22.75"}, {"state": "Sb in the second atomic layer", "formula": "Ga₆₀B₃SbN₆₂H₁₅F₉", "forms_relaxed_by_dft": 2, "bonded_neighbours_Å": {"Sb16": "Ga1 2.59, Ga4 2.59, Ga6 2.59"}, "bader_charges_e": {"Sb16": -0.35}, "gap_eV": {"r²SCAN+rVV10": 2.29, "HSE06-D3(BJ)": 2.87}, "band_edges_from_the_vacuum_eV": {"r²SCAN+rVV10": {"highest_filled": -5.55, "lowest_empty": -3.26}, "HSE06-D3(BJ)": {"highest_filled": -5.81, "lowest_empty": -2.93}}, "dipole_e_Å": 1.16, "positions_Å": "Ga1 3.48 -0.32 19.37; Ga4 6.79 1.59 19.37; Ga6 3.48 3.50 19.37; Sb16 4.59 1.59 20.72"}, {"state": "Sb in the fourth atomic layer", "formula": "Ga₆₀B₃SbN₆₂H₁₅F₉", "forms_relaxed_by_dft": 2, "bonded_neighbours_Å": {"Sb42": "Ga32 2.37, Ga29 2.37, Ga28 2.38, Ga54 2.40, Ga6 3.25"}, "bader_charges_e": {"Sb42": -0.67}, "gap_eV": {"r²SCAN+rVV10": 1.79, "HSE06-D3(BJ)": 2.46}, "band_edges_from_the_vacuum_eV": {"r²SCAN+rVV10": {"highest_filled": -4.64, "lowest_empty": -2.85}, "HSE06-D3(BJ)": {"highest_filled": -4.95, "lowest_empty": -2.48}}, "dipole_e_Å": 1.58, "positions_Å": "Ga6 3.57 3.35 19.10; Ga28 4.78 1.25 16.81; Ga29 1.43 3.15 16.60; Ga32 4.81 5.10 16.60; Sb42 3.69 3.14 15.86; Ga54 3.68 3.16 13.46"}, {"state": "Sb in the sixth atomic layer", "formula": "Ga₆₀B₃SbN₆₂H₁₅F₉", "forms_relaxed_by_dft": 2, "bonded_neighbours_Å": {"Sb65": "Ga77 2.36, Ga51 2.37, Ga54 2.37, Ga55 2.37, Ga29 3.13"}, "bader_charges_e": {"Sb65": -0.7}, "gap_eV": {"r²SCAN+rVV10": 1.89, "HSE06-D3(BJ)": 2.58}, "band_edges_from_the_vacuum_eV": {"r²SCAN+rVV10": {"highest_filled": -4.71, "lowest_empty": -2.82}, "HSE06-D3(BJ)": {"highest_filled": -5.02, "lowest_empty": -2.45}}, "dipole_e_Å": 1.58, "positions_Å": "Ga29 1.82 3.16 16.41; Ga51 0.72 1.25 13.98; Ga54 4.08 3.16 14.07; Ga55 0.69 5.12 14.06; Sb65 1.85 3.21 13.28; Ga77 1.83 3.18 10.92"}]}, "notes_on_the_results": {"doubts": ["As DFT relaxed the state “Sb in an adatom's place”, N17–Sb143, N20–Sb143 and N22–Sb143 parted.", "As DFT relaxed the state “Sb in the second atomic layer”, Sb16–Ga28 parted.", "The slab is bonded otherwise in the state “Sb in the second atomic layer” than in “Sb in the sixth atomic layer” (Sb16–Ga28 parted), so the energy between them includes that rebuilding.", "The slab is bonded otherwise in the state “Sb in the fourth atomic layer” than in “Sb in the sixth atomic layer” (Ga29–N65 parted), so the energy between them includes that rebuilding."]}, "run_times": ["r²SCAN+rVV10 relaxation in our DFT code, with the learned potential PET-MAD choosing the steps, 7 runs (150 atoms): 195 to 917 s each on 16 vCPUs (AMD EPYC, Intel Xeon).", "r²SCAN+rVV10 single point in our DFT code, with a search for lower electronic states, 7 runs (150 atoms): 189 to 1,187 s each on 16 vCPUs (AMD EPYC, AMD EPYC 9755, Intel Xeon, Intel Xeon 6975P-C).", "rev-vdW-DF2 single point in our DFT code, with a search for lower electronic states, 4 runs (150 atoms): 114 to 503 s each on 16 vCPUs (AMD EPYC, Intel Xeon).", "RPBE single point in our DFT code, with a search for lower electronic states, 4 runs (150 atoms): 135 to 430 s each on 16 vCPUs (AMD EPYC, Intel Xeon).", "HSE06-D3(BJ) single point in our DFT code, with a search for lower electronic states, 3 runs (150 atoms): 1,037 to 1,947 s each on 16 vCPUs (AMD EPYC, Intel Xeon).", "a run of our DFT code that needed more memory, 3 runs (150 atoms): 1,282 to 3,395 s each on 16 vCPUs (AMD EPYC, Intel Xeon).", "ωB97M-V single point in our DFT code, with a search for lower electronic states, 4 runs (150 atoms): 72 to 84 s each on one H100.", "HSE06-D3(BJ) single point in our DFT code, with a search for lower electronic states (150 atoms): 29 s on one H100."]}